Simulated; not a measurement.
{"formula": "RbTl2In3F12", "space_group": "R-3m", "property": "effective masses", "method": {"name": "r²SCAN without spin–orbit coupling or phonons, as the bare bands' conductivity masses, averaged over each edge's carriers at 300 K", "program": "The DFT code and BoltzTraP2 26.3.1", "known_error": "We have no test on bands as narrow as its holes', whose masses depend strongly on the functional, and whose real carriers often hop as small polarons, while in our tests the electrons' masses of 12 semiconductors were 8% off HSE06's."}, "notes": ["A carrier's mass is the harmonic mean over directions.", "The distance to the next band is the least at one k-point, among the states within 0.1 eV of the edge.", "Spin–orbit coupling on its heavy atoms can change the masses markedly.", "Coordinates of k are in the reciprocal axes of the conventional cell.", "The remaining notes are on the crystal's structure and ground state.", "Without spin–orbit coupling, the gap in r²SCAN of a halide of Tl or Pb is typically about 10% too narrow."], "values": {"electron_mass_mₑ": 0.71, "electron_masses_by_direction_mₑ": {"in the ab plane": 0.74, "along c": 0.65}, "electron_density_of_states_mass_mₑ": 0.69, "effective_density_of_conduction_states_at_300_K_per_cm3": 1.4e+19, "conduction_bottom_at": "zone-boundary point k = (0, 0, 1.5)", "distance_to_the_next_conduction_band_eV": 1.68, "hole_mass_mₑ": 24, "hole_masses_by_direction_mₑ": {"in the ab plane": 19, "along c": 46}, "hole_density_of_states_mass_mₑ": 22, "effective_density_of_valence_states_at_300_K_per_cm3": 2.6e+21, "valence_top_at": "near k = (0.29, 0.29, 0)", "distance_to_the_next_valence_band_eV": 0.01}, "structure": {"cell": {"a": 7.96, "c": 18.278}, "sites": [["Rb", "3a", 0, 0, 0], ["Tl", "6c", 0, 0, 0.3681], ["In", "9d", 0.5, 0, 0.5], ["F", "18h", 0.1235, 0.8765, 0.1438], ["F", "18h", 0.1356, 0.8644, 0.725]], "relaxed_in": "r²SCAN", "starting_structure": "a calculated one from the Alexandria database"}, "ground_state": {"method": "r²SCAN", "program": "dft", "energy_above_hull_meV_per_atom": 16, "magnetic_order": "none"}, "run_times": {"this_property": ["r²SCAN single point with band energies, 2 runs (18 atoms, 3×3×3 k-mesh): 12 s (bands at 1 k-point) and 18 s (bands at 28 k-points) on 4 vCPUs (Intel Xeon).", "r²SCAN single point with band energies, 4 runs (18 atoms, 3×3×3 k-mesh): from 9 s (bands at 41 k-points) to 32 s (bands at 320 k-points) on 16 vCPUs (Intel Xeon), summing to 92 s.", "BoltzTraP2, band interpolation and Boltzmann transport (18 atoms, 3 bands, 176 irreducible k-points): 4 s on 4 vCPUs (AMD EPYC).", "Together these used 27 vCPU-minutes."]}}